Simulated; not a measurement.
{"formula": "Cu6Sn5", "space_group": "C2/c", "property": "the elastic constants, and the bulk, shear and Young's moduli", "method": {"name": "small strains, starting from the crystal as relaxed in RPBE", "program": "our DFT code", "run_in": "RPBE", "as_run": ["Our DFT code strained the relaxed crystal, in RPBE."], "in_general": "The cell is strained slightly along each independent direction, its atoms are relaxed, and the elastic constants are read from the stresses, in the ground state's own method and magnetic order. The moduli are Hill's means for a dense polycrystal at 0 K. They say how a perfect crystal gives at first, and nothing of when it yields or breaks. Our DFT code, VASP or ABINIT gives the forces and stresses, and our own scripts fit the constants to them. Outside our DFT code they also relax the atoms, and they correct VASP's stress for its cutoff."}, "notes": ["Our DFT code strained the relaxed crystal, in RPBE."], "values": {"bulk_modulus_in_GPa": 72, "shear_modulus_in_GPa": 32, "Young's_modulus_in_GPa": 84}, "structure": {"cell": {"a": 11.247, "b": 7.474, "c": 10.062, "beta": 98.73}, "sites": [["Cu", "4a", 0, 0, 0], ["Cu", "4e", 0, 0.1607, 0.25], ["Cu", "8f", 0.1017, 0.4722, 0.2042], ["Cu", "8f", 0.1933, 0.005, 0.8904], ["Sn", "4e", 0, 0.7994, 0.25], ["Sn", "8f", 0.1083, 0.3366, 0.4718], ["Sn", "8f", 0.2134, 0.1552, 0.1425]], "relaxed_in": "RPBE", "starting_structure": "a measured one from the Crystallography Open Database"}, "notes_on_the_results": {"notes": ["Elastic constants in GPa (atoms relaxed under strains of about 2%, x along a and y in the plane of a and b): C₁₁ = 123, C₁₂ = 49.5, C₁₃ = 47.1, C₂₂ = 117, C₂₃ = 50.4, C₃₃ = 113, C₄₄ = 26.8, C₅₅ = 34.6, C₆₆ = 31.5, C₁₅ = −5.7, C₂₅ = 4.4, C₃₅ = −0.2, C₄₆ = −0.4.", "A polycrystal, by Hill's mean: bulk modulus 71.8 GPa, shear modulus 32.0 GPa, Young's modulus 83.5 GPa, Poisson's ratio 0.31."]}, "run_times": {"this_calculation": ["Our DFT code, RPBE relaxation in a fixed cell for the elastic constants, 8 runs (22 atoms, 384 k-points): from 2.0 min (4 steps) to 15 min (5 steps) on 16 vCPUs, summing to 40 min."]}}